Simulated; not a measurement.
{"material": "amorphous SiO₂/largely crystalline HfO₂ with an oxide layer of 75% Po and 25% In", "family": "dipole layers between amorphous silica and largely crystalline hafnia", "design": {"dopant": "Po", "codopant": "In", "share": 25}, "added_cations_1e14_per_cm2": {"In": 1.81, "Po": 5.44}, "method": "Learned potentials made this structure. NEP89 quenched the two films, and PET-MAD relaxed them, and then, with every mass set to 25 u, melted the middle of the stack at 5000 K, held it at 3200 K for 4.5 ps, cooled it to 1400 K in 9 ps and then to 100 K, and relaxed it. r²SCAN at 500 eV (PAW, Γ point, dipole correction) then relaxed it for up to 12 steps, towards 0.12 eV/Å. Atoms tagged 0 stayed where the potentials put them, and those tagged 2 moved as one body. The undoped stacks' and crystalline oxides' values were calculated beforehand in the DFT code, with the same PAW files. A threshold shift is the vacuum step of a blank, which is the same stack with a layer of HfO₂, less this stack's.", "check_against_measurements": "This method missed its check: for six elements, differences between mean shifts were 0.32 V off, where 0.25 was allowed and predicting no change gives 0.44. That supports a large change's direction, and not its size. The other quantities are unchecked. No measured shift was compared for In. No measured shift was compared for Po.", "limits": "There is no silicon channel, gate metal or fixed charge, and the layer was put at the interface by hand. The potentials have no explicit long-range electrostatics. PET-MAD's energies favour large dipoles more than r²SCAN's do, so it probably exaggerates differences between layers. The slab's free faces can set its gap. The melt's height is fixed by an assumed volume for each oxide, which the added thickness mostly repeats.", "note": "This is one small glass. Its step scatters from glass to glass by 0.6 to 1.2 V, depending on the layer, so only the mean of many is a prediction. A state's shares are as the DFT code divides it among the atoms, and another division would give other shares.", "zero_of_the_shifts": "The blank only adds HfO₂ to HfO₂, which should shift nothing, yet its vacuum step lies 0.26 ± 0.05 V from that of the stack with no layer, for an unknown cause. So the zero of these shifts is unsure by about that much, and those from the blank were mostly more negative than the measured ones.", "threshold_shift_of_all_cells_V": {"mean": -0.716, "standard_error": 0.068, "cells": 125, "mean_from_the_stack_with_no_layer": -0.455}, "r2SCAN": {"vacuum_step_hafnia_less_silica_eV": 0.065, "slab_gap_eV": 2.28, "highest_filled_state_shares": {"O": 0.95, "Si": 0.0, "Hf": 0.05, "Po": 0.0, "In": 0.0}, "lowest_empty_state_shares": {"O": 0.47, "Si": 0.03, "Hf": 0.0, "Po": 0.5, "In": 0.0}, "threshold_shift_V": -1.016, "largest_force_left_eV_per_angstrom": 0.248, "dopants": {"In": {"effective_coordination_number": 4.68, "oxygen_bond_angstrom": 2.181, "share_of_its_oxygens_on_Si": 0.3, "share_of_its_oxygens_on_Hf": 0.7}, "Po": {"effective_coordination_number": 3.41, "oxygen_bond_angstrom": 2.069, "share_of_its_oxygens_on_Si": 0.26, "share_of_its_oxygens_on_Hf": 0.58}}, "Si_O_Si_bridges": 42, "oxygens_on_one_Si": 12, "O_O_bonds": 0}, "structure_from_the_learned_potentials": {"cell_angstrom": [10.5, 10.5, 29.0], "elements": "O O O O Si O O Si O O O Si O O Si O O Si O O O O O O O O O O Si O Si O Si O O Si O Si O O O O Si O Si O O Si O O Si Si Si O O Si O O O O O Si Si O Si Si O Si Si Si O O O O O O O O O O Hf Hf Hf Hf Hf O Hf O O Hf Hf O O O O O O O O Hf O O O Hf Hf O Hf O O Hf Hf O Hf O O Hf O O O O O O Hf O O Hf Hf Hf O O Hf Hf Hf O Hf O O O O O O O O O Po O Po Po O O Po O O O O In O O In O O Po O O O O Po", "tags": "01000010101100001000110010110110011101110110101010101000111111100011011021212121222121112212122222112212122111122221211112211211211122221111122111111111111111111111111", "positions_angstrom": [[1.927, 1.31, 7.408], [7.821, 5.084, 18.28], [3.949, 4.829, 5.637], [0.362, 1.265, 5.287], [1.901, 1.433, 5.775], [4.692, 8.739, 5.153], [2.534, 0.686, 14.799], [2.369, 4.428, 5.767], [5.777, 1.29, 14.8], [0.579, 6.617, 7.211], [4.999, 5.496, 13.542], [6.338, 6.852, 9.912], [9.398, 4.539, 6.988], [5.057, 4.369, 7.838], [8.849, 8.543, 5.833], [2.846, 0.21, 5.261], [4.225, 4.585, 11.281], [0.757, 1.27, 8.525], [10.086, 7.746, 5.112], [2.122, 8.178, 5.632], [9.719, 3.94, 11.481], [6.181, 7.62, 14.415], [7.41, 8.107, 5.2], [7.438, 3.297, 8.213], [5.716, 2.641, 9.832], [5.612, 6.641, 6.447], [4.988, 0.045, 9.344], [3.966, 9.596, 12.858], [5.364, 5.053, 6.407], [7.642, 5.387, 14.078], [3.23, 3.289, 11.55], [6.166, 9.104, 7.271], [8.04, 3.655, 6.736], [0.899, 3.779, 14.062], [0.181, 5.073, 9.339], [8.792, 8.46, 9.021], [9.86, 1.13, 7.72], [7.298, 8.566, 15.216], [2.24, 7.941, 13.954], [0.562, 2.546, 9.475], [2.357, 2.89, 5.214], [8.128, 9.834, 9.59], [4.664, 5.965, 12.035], [6.804, 4.389, 5.926], [0.413, 3.846, 10.38], [1.598, 4.3, 7.223], [10.256, 8.322, 9.736], [5.981, 8.136, 5.963], [7.846, 7.293, 9.631], [1.528, 5.65, 5.012], [6.172, 5.984, 14.565], [9.491, 1.085, 6.133], [6.124, 3.871, 8.915], [8.904, 10.156, 5.681], [3.611, 9.394, 7.459], [0.962, 7.053, 5.694], [1.767, 3.972, 11.27], [10.056, 10.116, 11.75], [10.087, 6.416, 13.664], [1.068, 0.04, 9.521], [5.956, 6.776, 11.486], [2.91, 8.454, 12.544], [4.917, 1.326, 10.356], [8.875, 8.168, 7.407], [4.966, 9.235, 8.35], [0.256, 5.11, 7.726], [5.206, 7.838, 9.231], [8.98, 6.061, 14.833], [3.306, 9.262, 5.859], [0.54, 9.46, 10.602], [3.43, 2.012, 10.53], [8.444, 2.309, 5.913], [2.582, 6.613, 23.926], [6.037, 2.04, 18.143], [2.578, 1.364, 23.929], [2.385, 0.248, 20.358], [6.079, 9.053, 23.984], [8.068, 2.915, 16.531], [4.327, 1.404, 21.974], [2.843, 7.823, 19.924], [9.58, 5.242, 22.454], [4.33, 2.657, 23.558], [0.831, 7.906, 23.556], [4.313, 0.938, 13.659], [7.828, 7.906, 23.556], [6.337, 2.881, 20.525], [0.933, 6.543, 19.857], [9.49, 2.699, 19.293], [7.829, 1.406, 21.973], [0.83, 2.656, 23.557], [0.77, 1.607, 19.829], [2.58, 9.054, 23.988], [6.459, 5.244, 9.667], [0.831, 4.127, 22.168], [0.826, 1.405, 21.972], [2.58, 3.805, 23.986], [9.578, 6.61, 23.926], [7.827, 6.656, 21.971], [0.644, 5.289, 18.298], [9.528, 4.044, 17.603], [6.078, 6.613, 23.926], [9.58, 3.802, 23.979], [0.522, 8.309, 19.069], [2.582, 10.492, 22.459], [9.574, 9.622, 18.49], [6.079, 1.364, 23.929], [6.08, 5.242, 22.455], [5.744, 5.482, 16.017], [9.558, 5.819, 20.351], [7.678, 6.466, 19.749], [2.413, 9.445, 18.851], [7.829, 9.379, 22.168], [6.08, 10.493, 22.458], [9.58, 9.05, 23.979], [6.08, 3.804, 23.983], [7.764, 1.563, 19.799], [4.328, 6.654, 21.969], [9.608, 5.142, 15.93], [6.044, 5.505, 20.436], [8.204, 1.718, 10.647], [2.038, 8.83, 16.654], [4.329, 4.127, 22.169], [4.329, 7.904, 23.556], [8.153, 8.29, 19.052], [0.734, 3.087, 17.026], [7.83, 2.657, 23.557], [6.224, 9.425, 18.499], [1.611, 2.472, 15.348], [4.33, 9.377, 22.169], [2.54, 5.325, 20.332], [2.398, 4.247, 17.843], [4.287, 6.331, 19.756], [9.581, 10.492, 22.456], [0.834, 9.378, 22.17], [2.58, 5.242, 22.456], [7.829, 4.129, 22.167], [6.243, 0.112, 20.242], [4.261, 9.766, 18.209], [2.179, 2.867, 19.282], [9.523, 0.272, 20.314], [5.763, 7.549, 19.07], [9.58, 1.36, 23.929], [0.829, 6.653, 21.972], [3.303, 6.281, 17.801], [3.401, 7.394, 16.071], [8.467, 7.451, 15.448], [7.884, 3.213, 11.989], [8.017, 10.434, 11.665], [7.897, 9.824, 14.368], [10.419, 1.166, 15.244], [1.47, 5.646, 13.619], [6.584, 9.074, 16.544], [9.81, 9.389, 16.537], [5.55, 1.029, 11.82], [3.159, 3.284, 16.276], [6.261, 3.954, 17.302], [0.843, 0.32, 18.31], [3.457, 7.028, 11.932], [7.815, 1.208, 15.398], [8.32, 1.721, 13.244], [3.449, 2.697, 13.03], [0.656, 9.782, 15.117], [7.917, 0.304, 18.17], [4.464, 4.227, 18.688], [2.078, 5.869, 15.588], [1.782, 8.882, 11.451], [4.647, 2.282, 19.659]]}, "structure_after_r2SCAN": {"cell_angstrom": [10.5, 10.5, 29.0], "elements": "O O O O Si O O Si O O O Si O O Si O O Si O O O O O O O O O O Si O Si O Si O O Si O Si O O O O Si O Si O O Si O O Si Si Si O O Si O O O O O Si Si O Si Si O Si Si Si O O O O O O O O O O Hf Hf Hf Hf Hf O Hf O O Hf Hf O O O O O O O O Hf O O O Hf Hf O Hf O O Hf Hf O Hf O O Hf O O O O O O Hf O O Hf Hf Hf O O Hf Hf Hf O Hf O O O O O O O O O Po O Po Po O O Po O O O O In O O In O O Po O O O O Po", "tags": "01000010101100001000110010110110011101110110101010101000111111100011011021212121222121112212122222112212122111122221211112211211211122221111122111111111111111111111111", "positions_angstrom": [[1.927, 1.31, 7.408], [7.553, 5.05, 18.118], [3.949, 4.829, 5.637], [0.362, 1.265, 5.287], [1.901, 1.433, 5.775], [4.692, 8.739, 5.153], [2.35, 0.612, 14.648], [2.369, 4.428, 5.767], [5.555, 1.159, 14.781], [0.579, 6.617, 7.211], [4.712, 5.455, 13.481], [6.276, 6.826, 9.916], [9.398, 4.539, 6.988], [5.057, 4.369, 7.838], [8.849, 8.543, 5.833], [2.846, 0.21, 5.261], [4.152, 4.531, 11.184], [0.757, 1.27, 8.525], [10.086, 7.746, 5.112], [2.122, 8.178, 5.632], [9.634, 3.909, 11.45], [5.886, 7.56, 14.321], [7.41, 8.107, 5.2], [7.438, 3.297, 8.213], [5.68, 2.63, 9.812], [5.612, 6.641, 6.447], [4.974, 0.043, 9.324], [3.895, 9.504, 12.764], [5.364, 5.053, 6.407], [7.357, 5.334, 13.968], [3.144, 3.255, 11.482], [6.166, 9.104, 7.271], [8.04, 3.655, 6.736], [0.717, 3.732, 13.948], [0.144, 5.078, 9.331], [8.704, 8.477, 9.017], [9.86, 1.13, 7.72], [7.046, 8.506, 15.038], [2.096, 7.91, 13.868], [0.529, 2.555, 9.449], [2.357, 2.89, 5.214], [8.024, 9.834, 9.581], [4.495, 5.925, 11.954], [6.804, 4.389, 5.926], [0.337, 3.838, 10.365], [1.598, 4.3, 7.223], [10.16, 8.342, 9.744], [5.981, 8.136, 5.963], [7.773, 7.294, 9.629], [1.528, 5.65, 5.012], [5.897, 5.926, 14.495], [9.491, 1.085, 6.133], [6.117, 3.858, 8.913], [8.904, 10.156, 5.681], [3.611, 9.394, 7.459], [0.962, 7.053, 5.694], [1.692, 3.964, 11.245], [9.95, 10.148, 11.739], [9.816, 6.38, 13.561], [1.021, 0.042, 9.528], [5.816, 6.735, 11.469], [2.793, 8.395, 12.479], [4.858, 1.325, 10.322], [8.875, 8.168, 7.407], [4.966, 9.235, 8.35], [0.256, 5.11, 7.726], [5.164, 7.824, 9.21], [8.702, 5.998, 14.716], [3.306, 9.262, 5.859], [0.436, 9.483, 10.598], [3.361, 1.999, 10.44], [8.444, 2.309, 5.913], [2.294, 6.556, 23.738], [5.64, 1.922, 17.938], [2.29, 1.306, 23.741], [2.137, 0.203, 20.145], [5.792, 8.996, 23.796], [7.768, 2.868, 16.451], [4.039, 1.346, 21.786], [2.526, 7.777, 19.798], [9.293, 5.184, 22.266], [4.042, 2.599, 23.37], [0.543, 7.848, 23.368], [4.133, 0.855, 13.591], [7.541, 7.849, 23.368], [6.085, 2.851, 20.28], [0.64, 6.493, 19.691], [9.211, 2.646, 19.138], [7.541, 1.348, 21.786], [0.542, 2.598, 23.369], [0.485, 1.544, 19.654], [2.293, 8.996, 23.8], [6.453, 5.22, 9.68], [0.544, 4.07, 21.98], [0.538, 1.347, 21.784], [2.293, 3.747, 23.798], [9.291, 6.553, 23.738], [7.54, 6.598, 21.783], [0.352, 5.241, 18.132], [9.253, 3.983, 17.465], [5.79, 6.555, 23.738], [9.292, 3.744, 23.791], [0.227, 8.239, 18.85], [2.295, 10.434, 22.271], [9.298, 9.558, 18.304], [5.792, 1.306, 23.741], [5.792, 5.185, 22.267], [5.473, 5.449, 15.948], [9.265, 5.778, 20.157], [7.389, 6.432, 19.582], [2.101, 9.358, 18.683], [7.542, 9.321, 21.98], [5.792, 10.435, 22.27], [9.293, 8.993, 23.792], [5.793, 3.746, 23.795], [7.473, 1.518, 19.622], [4.04, 6.596, 21.781], [9.366, 5.051, 15.761], [5.765, 5.462, 20.247], [8.123, 1.727, 10.639], [1.702, 8.761, 16.506], [4.042, 4.069, 21.981], [4.042, 7.847, 23.368], [7.829, 8.278, 18.846], [0.476, 3.039, 16.873], [7.543, 2.599, 23.369], [5.916, 9.353, 18.311], [1.409, 2.4, 15.23], [4.042, 9.319, 21.982], [2.25, 5.26, 20.119], [2.112, 4.211, 17.72], [4.004, 6.291, 19.613], [9.294, 10.434, 22.268], [0.546, 9.321, 21.982], [2.293, 5.184, 22.268], [7.542, 4.071, 21.979], [5.962, 0.046, 20.003], [3.937, 9.488, 17.891], [1.91, 2.792, 19.128], [9.217, 0.204, 20.103], [5.477, 7.483, 18.858], [9.293, 1.302, 23.741], [0.541, 6.595, 21.784], [2.998, 6.277, 17.671], [3.149, 7.402, 15.994], [8.157, 7.36, 15.365], [7.833, 3.165, 11.994], [7.92, 10.461, 11.676], [7.676, 9.729, 14.168], [10.246, 1.092, 15.158], [1.193, 5.608, 13.559], [6.363, 9.161, 16.327], [9.486, 9.333, 16.334], [5.45, 1.015, 11.791], [2.924, 3.245, 16.169], [5.972, 3.884, 17.207], [0.553, 0.262, 18.129], [3.278, 6.966, 11.811], [7.441, 0.944, 15.682], [8.179, 1.674, 13.243], [3.328, 2.649, 12.954], [0.384, 9.723, 14.976], [7.667, 0.317, 17.88], [4.179, 4.19, 18.551], [1.828, 5.866, 15.478], [1.665, 8.882, 11.426], [4.337, 2.255, 19.531]]}, "run_times": ["melt and quench of 2 cells with the learned potential PET-MAD, 64 runs (167 atoms): 2,156 to 4,934 s each on 4 vCPUs (AMD EPYC, Intel Xeon).", "r²SCAN relaxation, 125 runs (167 atoms): 555 to 2,486 s each on 16 vCPUs (AMD EPYC, Intel Xeon).", "HSE06 single point, 4 runs (167 atoms): 668 to 1,699 s each on 16 vCPUs (AMD EPYC, Intel Xeon)."]}